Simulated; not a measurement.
{"series": "On surfaces of AlF₃, a metal atom takes 2 HCOO in exchange for the surface's halide", "what_changes": "the face or the site", "about": "These values are gathered from the members' own records, and the series may have further members that aren't given here. A pair of members is compared in the methods that have both. The methods disagree on it if two put it in opposite orders, each by more than any stated margin, and it's otherwise too close to tell if one is within that margin. Signs are counted likewise. A percentage is null where the mean size is within the margin. Agreement between methods doesn't show that they're right.", "quantities": [{"quantity": "the energy to take up the last ligand from its acid, in eV", "methods_and_checks": ["A model of a step in thermal atomic layer etching. Materials and reagents are varied systematically, so this pair needn't be a known or workable etch. Each value is the energy of its equation's right side less the left, so a large positive one is a very unfavourable step. What isn't in square brackets is a gas. Each gas is the one written molecule, though some would condense or form dimers, as those of Al and Ga do strongly. Plane-wave PAW DFT, with no zero-point terms. Learned potentials proposed the structures, r²SCAN+rVV10 converged them, and any other method is a single point on those. RPBE has no dispersion term, so can put a state that dispersion binds, as it does a large adsorbed molecule, far too high. This sort missed our check against the temperatures at which chlorosilanes and TiCl₄ begin to etch fluoride powders, which tests only an order. Over 17 cases, the energy of an atom's whole removal from one flat face in r²SCAN+rVV10 put 28 of 38 like pairs (74%) in the measured order, where the mark was 75% and chance gives 50%. Those cases rest on seven slabs, and no other ligand or sort of surface was tested. With two or more ligands on the atom, one search alone can miss a far lower form. "], "members": [{"member": "amorphous AlF₃", "note": "[Al with 1 HCOO] + HCOOH → [Al with 2 HCOO] + HF. With 2 HCOO, 1 of the surface's own F has gone to a new site, and that state's energy includes this, on which the methods can differ much. Its own record lists a doubt.", "r²SCAN+rVV10": -0.62, "HSE06-D3(BJ)": -0.53, "rev-vdW-DF2": -0.45, "RPBE": 0.1, "ωB97M-V": -0.63}, {"member": "α-AlF₃(01-12) at its fivefold site", "note": "[Al with 1 HCOO] + HCOOH → [Al with 2 HCOO] + HF. By a learned potential, the surface with 2 HCOO on its Al atom and 2 F fewer is metastable by about 1.2 eV.", "r²SCAN+rVV10": 0.1, "HSE06-D3(BJ)": 0.26, "rev-vdW-DF2": 0.2, "RPBE": 0.88, "ωB97M-V": 0.04}, {"member": "α-AlF₃(01-12) at its sixfold site", "note": "[Al with 1 HCOO] + HCOOH → [Al with 2 HCOO] + HF. By a learned potential, the surface with 2 HCOO on its Al atom and 2 F fewer is metastable by about 0.8 eV.", "r²SCAN+rVV10": -0.21, "HSE06-D3(BJ)": -0.15, "rev-vdW-DF2": -0.1, "RPBE": 0.45, "ωB97M-V": -0.25}, {"member": "α-AlF₃(01-12) with one added AlF₃ unit", "note": "[Al with 1 HCOO] + HCOOH → [Al with 2 HCOO] + HF. With 1 HCOO, the Al atom has moved 4.6 Å from its site. With 2 HCOO, the Al atom has moved 3.7 Å from its site. By a learned potential, the surface with 1 HCOO on its Al atom and 1 F fewer is metastable by about 0.5 eV.", "r²SCAN+rVV10": -0.53, "HSE06-D3(BJ)": -0.49, "rev-vdW-DF2": -0.42, "RPBE": -0.01, "ωB97M-V": -0.54}, {"member": "α-AlF₃(11-20)", "note": "[Al with 1 HCOO] + HCOOH → [Al with 2 HCOO] + HF.", "r²SCAN+rVV10": -1.1, "HSE06-D3(BJ)": -1.04, "rev-vdW-DF2": -0.95, "RPBE": -0.39, "ωB97M-V": -1.12}], "agreement": {"margin": 0.03, "all methods but RPBE": {"on_each_member's_sign": {"agree": 5, "disagree": 0}, "on_each_pair's_order": {"agree": 9, "disagree": 0, "too_close_to_tell": 1}}, "all methods": {"on_each_member's_sign": {"agree": 2, "disagree": 2, "too_close_to_tell": 1}, "on_each_pair's_order": {"agree": 9, "disagree": 1}}, "HSE06-D3(BJ) against r²SCAN+rVV10": {"on_each_member's_sign": {"agree": 5, "disagree": 0}, "on_each_pair's_order": {"agree": 10, "disagree": 0}, "mean_difference": 0.082, "mean_absolute_difference_as_percent_of_the_mean_size": 16.0, "mean_absolute_difference_in_changes_between_members_as_percent_of_their_mean_size": 9.6}, "rev-vdW-DF2 against r²SCAN+rVV10": {"on_each_member's_sign": {"agree": 5, "disagree": 0}, "on_each_pair's_order": {"agree": 9, "disagree": 0, "too_close_to_tell": 1}, "mean_difference": 0.128, "mean_absolute_difference_as_percent_of_the_mean_size": 25.0, "mean_absolute_difference_in_changes_between_members_as_percent_of_their_mean_size": 6.4}, "ωB97M-V against r²SCAN+rVV10": {"on_each_member's_sign": {"agree": 5, "disagree": 0}, "on_each_pair's_order": {"agree": 10, "disagree": 0}, "mean_difference": -0.028, "mean_absolute_difference_as_percent_of_the_mean_size": 5.5, "mean_absolute_difference_in_changes_between_members_as_percent_of_their_mean_size": 4.6}, "RPBE against r²SCAN+rVV10": {"on_each_member's_sign": {"agree": 2, "disagree": 2, "too_close_to_tell": 1}, "on_each_pair's_order": {"agree": 9, "disagree": 1}, "mean_difference": 0.678, "mean_absolute_difference_as_percent_of_the_mean_size": 132.4, "mean_absolute_difference_in_changes_between_members_as_percent_of_their_mean_size": 20.6}}}, {"quantity": "the energy for the atom to leave with its ligands, in eV", "methods_and_checks": ["A model of a step in thermal atomic layer etching. Materials and reagents are varied systematically, so this pair needn't be a known or workable etch. Each value is the energy of its equation's right side less the left, so a large positive one is a very unfavourable step. What isn't in square brackets is a gas. Each gas is the one written molecule, though some would condense or form dimers, as those of Al and Ga do strongly. Plane-wave PAW DFT, with no zero-point terms. Learned potentials proposed the structures, r²SCAN+rVV10 converged them, and any other method is a single point on those. RPBE has no dispersion term, so can put a state that dispersion binds, as it does a large adsorbed molecule, far too high. This sort missed our check against the temperatures at which chlorosilanes and TiCl₄ begin to etch fluoride powders, which tests only an order. Over 17 cases, the energy of an atom's whole removal from one flat face in r²SCAN+rVV10 put 28 of 38 like pairs (74%) in the measured order, where the mark was 75% and chance gives 50%. Those cases rest on seven slabs, and no other ligand or sort of surface was tested. With two or more ligands on the atom, one search alone can miss a far lower form. "], "members": [{"member": "amorphous AlF₃", "note": "[Al with 2 HCOO] → [vacancy] + AlF(HCOO)₂. With 2 HCOO, 1 of the surface's own F has gone to a new site, and that state's energy includes this, on which the methods can differ much. Its own record lists a doubt.", "r²SCAN+rVV10": 5.17, "HSE06-D3(BJ)": 4.71, "rev-vdW-DF2": 4.43, "RPBE": 2.57, "ωB97M-V": 5.04}, {"member": "α-AlF₃(01-12) at its fivefold site", "note": "[Al with 2 HCOO] → [vacancy] + AlF(HCOO)₂. By a learned potential, the surface with 2 HCOO on its Al atom and 2 F fewer is metastable by about 1.2 eV. In r²SCAN+rVV10 the vacancy can heal by 0.7 eV.", "r²SCAN+rVV10": 6.48, "HSE06-D3(BJ)": 5.81, "rev-vdW-DF2": 5.45, "RPBE": 2.94, "ωB97M-V": 6.34}, {"member": "α-AlF₃(01-12) at its sixfold site", "note": "[Al with 2 HCOO] → [vacancy] + AlF(HCOO)₂. By a learned potential, the surface with 2 HCOO on its Al atom and 2 F fewer is metastable by about 0.8 eV. In r²SCAN+rVV10 the vacancy can heal by 0.8 eV.", "r²SCAN+rVV10": 6.86, "HSE06-D3(BJ)": 6.29, "rev-vdW-DF2": 5.8, "RPBE": 3.47, "ωB97M-V": 6.69}, {"member": "α-AlF₃(01-12) with one added AlF₃ unit", "note": "[Al with 2 HCOO] → [vacancy] + AlF(HCOO)₂. With 2 HCOO, the Al atom has moved 3.7 Å from its site.", "r²SCAN+rVV10": 4.37, "HSE06-D3(BJ)": 4.05, "rev-vdW-DF2": 3.76, "RPBE": 2.21, "ωB97M-V": 4.27}, {"member": "α-AlF₃(11-20)", "note": "[Al with 2 HCOO] → [vacancy] + AlF(HCOO)₂. In r²SCAN+rVV10 the vacancy can heal by 0.9 eV.", "r²SCAN+rVV10": 6.05, "HSE06-D3(BJ)": 5.58, "rev-vdW-DF2": 5.16, "RPBE": 3.08, "ωB97M-V": 5.89}], "agreement": {"margin": 0.03, "all methods but RPBE": {"on_each_member's_sign": {"agree": 5, "disagree": 0}, "on_each_pair's_order": {"agree": 10, "disagree": 0}}, "all methods": {"on_each_member's_sign": {"agree": 5, "disagree": 0}, "on_each_pair's_order": {"agree": 9, "disagree": 1}}, "HSE06-D3(BJ) against r²SCAN+rVV10": {"on_each_member's_sign": {"agree": 5, "disagree": 0}, "on_each_pair's_order": {"agree": 10, "disagree": 0}, "mean_difference": -0.498, "mean_absolute_difference_as_percent_of_the_mean_size": 8.6, "mean_absolute_difference_in_changes_between_members_as_percent_of_their_mean_size": 12.9}, "rev-vdW-DF2 against r²SCAN+rVV10": {"on_each_member's_sign": {"agree": 5, "disagree": 0}, "on_each_pair's_order": {"agree": 10, "disagree": 0}, "mean_difference": -0.866, "mean_absolute_difference_as_percent_of_the_mean_size": 15.0, "mean_absolute_difference_in_changes_between_members_as_percent_of_their_mean_size": 18.9}, "ωB97M-V against r²SCAN+rVV10": {"on_each_member's_sign": {"agree": 5, "disagree": 0}, "on_each_pair's_order": {"agree": 10, "disagree": 0}, "mean_difference": -0.14, "mean_absolute_difference_as_percent_of_the_mean_size": 2.4, "mean_absolute_difference_in_changes_between_members_as_percent_of_their_mean_size": 2.7}, "RPBE against r²SCAN+rVV10": {"on_each_member's_sign": {"agree": 5, "disagree": 0}, "on_each_pair's_order": {"agree": 9, "disagree": 1}, "mean_difference": -2.93, "mean_absolute_difference_as_percent_of_the_mean_size": 50.7, "mean_absolute_difference_in_changes_between_members_as_percent_of_their_mean_size": 56.4}}}, {"quantity": "the energy of the whole removal from this site, in eV", "methods_and_checks": ["A model of a step in thermal atomic layer etching. Materials and reagents are varied systematically, so this pair needn't be a known or workable etch. Each value is the energy of its equation's right side less the left, so a large positive one is a very unfavourable step. What isn't in square brackets is a gas. Each gas is the one written molecule, though some would condense or form dimers, as those of Al and Ga do strongly. Plane-wave PAW DFT, with no zero-point terms. Learned potentials proposed the structures, r²SCAN+rVV10 converged them, and any other method is a single point on those. RPBE has no dispersion term, so can put a state that dispersion binds, as it does a large adsorbed molecule, far too high. This sort missed our check against the temperatures at which chlorosilanes and TiCl₄ begin to etch fluoride powders, which tests only an order. Over 17 cases, the energy of an atom's whole removal from one flat face in r²SCAN+rVV10 put 28 of 38 like pairs (74%) in the measured order, where the mark was 75% and chance gives 50%. Those cases rest on seven slabs, and no other ligand or sort of surface was tested. With two or more ligands on the atom, one search alone can miss a far lower form. "], "members": [{"member": "amorphous AlF₃", "note": "[surface] + 2 HCOOH → [vacancy] + AlF(HCOO)₂ + 2 HF. Its own record lists a doubt.", "r²SCAN+rVV10": 4.15, "HSE06-D3(BJ)": 3.71, "rev-vdW-DF2": 3.61, "RPBE": 2.54, "ωB97M-V": 3.98}, {"member": "α-AlF₃(01-12) at its fivefold site", "note": "[surface] + 2 HCOOH → [vacancy] + AlF(HCOO)₂ + 2 HF. In r²SCAN+rVV10 the vacancy can heal by 0.7 eV.", "r²SCAN+rVV10": 5.46, "HSE06-D3(BJ)": 5.01, "rev-vdW-DF2": 4.68, "RPBE": 3.35, "ωB97M-V": 5.25}, {"member": "α-AlF₃(01-12) at its sixfold site", "note": "[surface] + 2 HCOOH → [vacancy] + AlF(HCOO)₂ + 2 HF. In r²SCAN+rVV10 the vacancy can heal by 0.8 eV.", "r²SCAN+rVV10": 5.52, "HSE06-D3(BJ)": 5.08, "rev-vdW-DF2": 4.73, "RPBE": 3.43, "ωB97M-V": 5.31}, {"member": "α-AlF₃(01-12) with one added AlF₃ unit", "note": "[surface] + 2 HCOOH → [vacancy] + AlF(HCOO)₂ + 2 HF.", "r²SCAN+rVV10": 3.28, "HSE06-D3(BJ)": 2.97, "rev-vdW-DF2": 2.77, "RPBE": 1.92, "ωB97M-V": 3.1}, {"member": "α-AlF₃(11-20)", "note": "[surface] + 2 HCOOH → [vacancy] + AlF(HCOO)₂ + 2 HF. In r²SCAN+rVV10 the vacancy can heal by 0.9 eV.", "r²SCAN+rVV10": 4.04, "HSE06-D3(BJ)": 3.69, "rev-vdW-DF2": 3.44, "RPBE": 2.34, "ωB97M-V": 3.84}], "agreement": {"margin": 0.03, "all methods but RPBE": {"on_each_member's_sign": {"agree": 5, "disagree": 0}, "on_each_pair's_order": {"agree": 9, "disagree": 0, "too_close_to_tell": 1}}, "all methods": {"on_each_member's_sign": {"agree": 5, "disagree": 0}, "on_each_pair's_order": {"agree": 9, "disagree": 0, "too_close_to_tell": 1}}, "HSE06-D3(BJ) against r²SCAN+rVV10": {"on_each_member's_sign": {"agree": 5, "disagree": 0}, "on_each_pair's_order": {"agree": 9, "disagree": 0, "too_close_to_tell": 1}, "mean_difference": -0.398, "mean_absolute_difference_as_percent_of_the_mean_size": 8.9, "mean_absolute_difference_in_changes_between_members_as_percent_of_their_mean_size": 6.3}, "rev-vdW-DF2 against r²SCAN+rVV10": {"on_each_member's_sign": {"agree": 5, "disagree": 0}, "on_each_pair's_order": {"agree": 10, "disagree": 0}, "mean_difference": -0.644, "mean_absolute_difference_as_percent_of_the_mean_size": 14.3, "mean_absolute_difference_in_changes_between_members_as_percent_of_their_mean_size": 13.6}, "ωB97M-V against r²SCAN+rVV10": {"on_each_member's_sign": {"agree": 5, "disagree": 0}, "on_each_pair's_order": {"agree": 10, "disagree": 0}, "mean_difference": -0.194, "mean_absolute_difference_as_percent_of_the_mean_size": 4.3, "mean_absolute_difference_in_changes_between_members_as_percent_of_their_mean_size": 1.9}, "RPBE against r²SCAN+rVV10": {"on_each_member's_sign": {"agree": 5, "disagree": 0}, "on_each_pair's_order": {"agree": 10, "disagree": 0}, "mean_difference": -1.77, "mean_absolute_difference_as_percent_of_the_mean_size": 39.5, "mean_absolute_difference_in_changes_between_members_as_percent_of_their_mean_size": 33.6}}}]}